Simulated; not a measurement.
{"formula": "BaZn3Sn4O12", "space_group": "Im-3", "property": "point defect", "of": {"defect": "Zn vacancy"}, "method": {"name": "HSE06 supercell at one k-point, with the atoms held where r²SCAN left them after a search in PBEsol, and corrected for its size", "program": "VASP 6.6.1, with our DFT code for the band gap and the permittivities, and pydefect 0.10.1 for the correction"}, "notes": ["VASP then ran HSE06 on six of the defect's structures and on the perfect cell, with the atoms held. Those are the states that were stable in r²SCAN or might become so, and the hybrid hasn't tested any other charge. The valence-band top is the perfect cell's highest level, moved by r²SCAN's step from its k-point to the true top, and the gap of 3.0 eV is HSE06's by our DFT code. These values leave out spin–orbit coupling, which hardly changes the ground state's gap.", "At a charge of 0 or above, the vacancy's holes can bond the anions around it in many ways. So further starting structures brought those anions together, or moved one towards the empty site. The most promising new structures, if any, were also relaxed in r²SCAN, and count where it finds them clearly lower. A still lower one isn't ruled out.", "Only the nearest neighbours are listed, so longer bonds may be left out.", "The remaining notes are on the crystal's structure and ground state.", "The gap of an oxide of Zn, Cd, In or tetravalent Sn in r²SCAN is often half the real one."], "caution": "Some of these results are doubtful; see the notes after them.", "structure": {"cell": {"a": 7.794}, "sites": [["Ba", "2a", 0, 0, 0], ["Zn", "6b", 0, 0.5, 0.5], ["Sn", "8c", 0.25, 0.25, 0.25], ["O", "24g", 0, 0.1814, 0.3104]], "relaxed_in": "r²SCAN", "starting_structure": "a calculated one from the Alexandria database"}, "values": {"host_band_gap_eV": 2.95, "stable_charges": null, "transition_levels": [{"charges": "+2/-2", "above_valence_band_eV": null, "below_conduction_band_eV": null}]}, "ground_state": {"method": "r²SCAN", "program": "our DFT code", "energy_above_hull_meV_per_atom": 79, "magnetic_order": "none"}, "notes_on_the_results": {"notes": ["Charges from +2 to −2 were calculated, in a supercell of 80 atoms whose images lie 11.0 Å apart. There, at one mean-value k-point, away from Γ, VASP relaxed 25 defect structures with PBEsol, and then, with r²SCAN, the best at each charge that the defect held. A relaxation stops, often at its first step in the second functional, once it is predicted to gain under 4 meV more in the first or 8 meV in the second, and that gain is counted. One that runs out of steps may have up to 50 meV left. The size correction (after Kumagai and Oba) uses a static permittivity of 22.", "The study in r²SCAN has these doubts. The closed shell at a charge of 0 came out unstable beside a stable open one, from whose structure it wasn't started. So a lower form or spin of it may have been missed, and its energy and levels aren't settled. That charge may be the lowest in mid-gap, so the energy there isn't settled. With the Fermi level at the valence-band top, Sn on Zn's site and a distant vacancy of Sn together cost 3.7 eV less, so there this vacancy may turn into such a pair. The hybrid ran only on its structures, so a level beside a charge of 0 isn't settled here either.", "As the Fermi level rises through the gap, the defect's charge seems to go from +2 to −2. (+2/−2) isn't settled, and came out 1.13 eV above the valence-band top and 1.82 eV below the conduction-band bottom. It takes more than one electron at once (negative U), and there the charge +1 lies 0.85 eV higher, 0 lies 0.12 eV higher and −1 lies 0.05 eV higher.", "Counting from the valence-band top, the study from r²SCAN's energies, in the same gap, has (+2/−1) at 1.05 eV; (−1/−2) at 1.27 eV. Not all of that study's levels are settled.", "At a charge of −2, its 4 nearest O (at first 2.04 Å away) move about 0.15 Å outwards. At a charge of +2, one O atom nearby moves 2.5 Å, into the empty site, and then has 2 O at 1.46 Å.", "At a charge of 0, HSE06 leaves a force of 1.2 eV/Å, net of any in the perfect cell, on an atom of a localised state that misses being stable by 0.12 eV, so that state might gain up to some tenths of an eV by relaxing.", "HSE06 often makes so wide a gap too narrow, by a few tenths of an eV or, in the widest, by over 2 eV, so levels may lie further from one edge or both than is given, and one just inside the true gap may be missed."], "on_the_method": {"known_error": "This sort of defect wasn't checked systematically, but donors' levels deeper than 0.1 eV were 0.3 eV from measured ones on average, and anion vacancies' 0.5 eV."}}, "run_times": {"this_property": ["Our DFT code, r²SCAN single point (20 atoms, 32 k-points): 7 s on 4 vCPUs (Intel Xeon).", "Our DFT code, HSE06 single point with band energies (20 atoms, 32 k-points, bands at 1 k-point): 53 s on 16 vCPUs (Intel Xeon).", "Our DFT code, r²SCAN single point with band energies (20 atoms, 5×5×5 k-mesh, bands at 4 k-points): 11 s on 4 vCPUs (Intel Xeon).", "Our DFT code, r²SCAN DFPT Γ-point phonons, permittivity and Born charges with their ground state (20 atoms, 4×4×4 k-mesh, further k-points of its own for the field's response): 71 s on 16 vCPUs (Intel Xeon).", "Our DFT code, r²SCAN DFPT Γ-point phonons with their ground state (20 atoms, 256 k-points): 1.7 min on 16 vCPUs (Intel Xeon).", "pydefect, finite-size charge corrections, 37 runs: 1 to 3 s each on 4 vCPUs, summing to 66 s.", "Its runs, timed or not, include those on the perfect crystal, and the semilocal search for the defect's structures."]}}